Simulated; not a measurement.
{"formula": "GaS", "space_group": "P6_3/mmc", "property": "relaxed structure and ground state", "method": {"name": "PBEsol", "program": "dft", "in_general": "The crystal is relaxed with density functional theory in a plane-wave PAW code, using PBEsol, a GGA functional, with spin. DFT starts from a learned potential's guess (PET-MAD or PET-OMat) where that lies near the starting structure, and from the starting structure too where the guess goes far. A few collinear magnetic orders are tried wherever a moment survives, and the relaxation keeps the starting symmetry unless such an order lowers it. All this is at 0 K, for perfectly ordered crystals, without zero-point energy, spin–orbit coupling, a Hubbard U or long-range dispersion forces."}, "structure": {"cell": {"a": 3.568, "c": 16.029}, "sites": [["Ga", "4f", "1/3", "2/3", 0.174], ["S", "4f", "1/3", "2/3", 0.6062]], "relaxed_in": "PBEsol", "starting_structure": "a measured one from the Crystallography Open Database", "before_relaxation": {"space_group": "P6_3/mmc", "cell": {"a": 3.585, "c": 15.5}, "sites": [["Ga", "4f", "1/3", "2/3", 0.17], ["S", "4f", "1/3", "2/3", 0.6]]}}, "values": {"volume_Å3_per_atom": 22.09, "density_g_per_cm3": 3.82, "formation_energy_eV_per_atom": -0.661, "band_gap_eV": 1.74, "least_direct_gap_eV": 1.9, "magnetic_order": "none"}, "measured": ["Measured at an unlisted temperature: a = 3.585 Å and c = 15.500 Å (Wyckoff, Crystal Structures, volume 1, 1963; COD 9008966). The relaxed volume is 2.4% larger. In the measured cell, the relaxed fractional coordinates put every atom within 0.10 Å of its measured place."], "notes_on_the_results": {"notes": ["Relaxed GaS: space group P6_3/mmc, 8 atoms in the primitive cell, 22.09 Å³ per atom, 3.82 g/cm³", "Neighbours: Ga has 3 S at 2.33 Å and 1 Ga at 2.44 Å [GaS₃, with angles of 100°]. S has 3 Ga at 2.33 Å.", "The strongest bonds, judged by their lengths, form layers, and the shortest contact between those is S–S at 3.98 Å.", "Formation energy: −0.661 eV per atom, from α-Ga (space group Cmce) and orthorhombic S₈ (space group Fddd).", "Magnetism: no moments survive from a start with parallel spins.", "Band gap (PBEsol): 1.74 eV, indirect, from Γ to M. The least direct gap is 1.90 eV, at Γ."]}, "run_times": {"this_calculation": ["PBEsol single point (8 atoms, 98 k-points, spin-polarised): 8 s on 4 vCPUs (Intel Xeon).", "PBEsol relaxation, 2 runs (8 atoms): 19 s (98 k-points, 8 steps) and 19 s (363 k-points, 4 steps) on 4 vCPUs (Intel Xeon).", "PBEsol single point with band energies, 2 runs (8 atoms, 98 k-points): 3 s (bands at 8 k-points) and 6 s (bands at 53 k-points) on 4 vCPUs (Intel Xeon).", "Together these used 3.7 vCPU-minutes."]}}